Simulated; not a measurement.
{"formula": "CaIr2Al2", "space_group": "P4/nmm", "property": "plasma frequency and Fermi velocity", "method": {"name": "r²SCAN", "program": "Our DFT code and BoltzTraP2 26.3.1", "known_error": "In our tests on 28 metals, its plasma frequencies missed the measured ones by 13% in the median and were mostly too high, most of all in the magnets Fe and FeSn, at 1.7 and 2.6 times the measured."}, "notes": ["BoltzTraP2 interpolated the bands from 126 irreducible k-points. The sums over the Fermi surface are at 300 K, without spin–orbit coupling. The plasma frequency is Drude's, unscreened. All electrons are taken to have one mean free path λ, which isn't calculated. Correlations that make electrons heavier are left out."], "values": {"plasma_frequency_eV": 3.83, "rms_fermi_velocity_1e5_m_per_s": 5.57, "resistivity_times_mean_free_path_1e-16_ohm_m2": 19.9, "lowest_plasma_frequency_eV": 2.41, "highest_plasma_frequency_eV": 4.36, "resistivity_times_mean_free_path_along_best_axis_1e-16_ohm_m2": 15.5, "resistivity_times_mean_free_path_along_worst_axis_1e-16_ohm_m2": 47.1}, "structure": {"origin_choice": 2, "cell": {"a": 4.23, "c": 10.083}, "sites": [["Ca", "2c", 0.25, 0.25, 0.2386], ["Ir", "2a", 0.75, 0.25, 0], ["Ir", "2c", 0.25, 0.25, 0.6303], ["Al", "2b", 0.75, 0.25, 0.5], ["Al", "2c", 0.25, 0.25, 0.8772]], "relaxed_in": "r²SCAN", "starting_structure": "a calculated one from the Open Quantum Materials Database"}, "ground_state": {"method": "r²SCAN", "program": "our DFT code", "energy_above_hull_meV_per_atom": 31, "magnetic_order": "none"}, "repeats": [{"of": "a sum over the Fermi surface", "report": ["Fermi surface at 300 K, on the structure that our DFT code relaxed, by BoltzTraP2 on VASP's bands in r²SCAN without spin–orbit coupling.", "The plasma frequency is 4.47 eV in the ab plane and 2.55 along c, with a root mean square of 3.94. The root-mean-square velocity is 5.76 × 10⁵ m/s. On its own k-mesh and at 300 K, this sum has 0.32 states per eV and atom at the Fermi level.", "With one mean free path for all electrons, the resistivity times that path is 15.2 × 10⁻¹⁶ Ω m² in the ab plane and 41.3 along c, with a harmonic mean of 19.2.", "Each run chooses its own uniform k-mesh, which here has 8,712 points, so part of any difference from another run may be the mesh's."], "run_times": {"this_calculation": ["BoltzTraP2, band interpolation and Boltzmann transport, 4 runs (10 atoms, 8 bands): from 4 s (126 irreducible k-points) to 6 s (720 irreducible k-points) on 4 vCPUs (AMD EPYC), summing to 20 s."]}}], "notes_on_the_results": {"notes": ["The plasma frequency is 4.36 eV in the ab plane and 2.41 along c, with a root mean square of 3.83. On their own k-mesh, these sums have 0.33 states per eV and atom at the Fermi level.", "The resistivity times λ is 15.5 × 10⁻¹⁶ Ω m² in the ab plane and 47.1 along c, with a harmonic mean of 19.9."]}, "run_times": {"this_property": ["Our DFT code, r²SCAN single point with band energies (10 atoms, 256 k-points, bands at 50 k-points): 15 s on 4 vCPUs (AMD EPYC).", "Our DFT code, r²SCAN single point with band energies, 2 runs (10 atoms, 256 k-points): 9 s (bands at 126 k-points) and 11 s (bands at 320 k-points) on 16 vCPUs (AMD EPYC).", "BoltzTraP2, band interpolation and Boltzmann transport, 2 runs (10 atoms, 8 bands): 4 s (50 irreducible k-points) and 5 s (126 irreducible k-points) on 4 vCPUs (AMD EPYC).", "Together these used 6.9 vCPU-minutes."]}}